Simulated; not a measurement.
{"formula": "Nb2Ni2Au", "space_group": "P4/mbm", "property": "relaxed structure and formation energy", "method": {"name": "r²SCAN", "program": "our DFT code", "known_error": "On alloys and other crystals with few anions or none in our tests, it missed measured formation enthalpies by 0.05 eV per atom and volumes by 1.5% on average. Its competing phases and elements may have used any of our builds. Put on one zero, their energies agreed within 0.13 meV per atom in nine of ten, but about one magnetic run in fifty ended in another state."}, "notes": ["A learned potential took the relaxation's first steps, and DFT finished it. No distortion of lower symmetry was looked for, except any that an order of spins or orbitals brings, so the crystal may be unstable against one.", "The values with spin–orbit coupling rest on a further run, with no atom moved. All the others leave it out. In our tests on six compounds, our DFT code and VASP differed by 0.01 eV per atom on average in the coupling's effect on the formation energy.", "The hull is built from a list of measured and predicted phases of these elements, in the same method. Most of those were relaxed by a learned potential and then loosely by DFT, which in a few left the potential's cell as it was.", "In our tests the cohesive energies of 22 transition metals missed by 0.4 eV per atom on average, and a compound carries its elements' errors in proportion.", "The states at the Fermi level are averaged over about 0.1 eV.", "The formation energy is relative to bcc Nb, ferromagnetic fcc Ni and fcc Au.", "Our list of phases has no other structure of this formula, so none was compared."], "structure": {"cell": {"a": 6.757, "c": 3.238}, "sites": [["Nb", "4g", 0.1727, 0.6727, 0], ["Ni", "4h", 0.3742, 0.8742, 0.5], ["Au", "2b", 0, 0, 0.5]], "relaxed_in": "r²SCAN", "before_relaxation": {"source": "a calculated one from the Alexandria database", "space_group": "P4/mbm", "cell": {"a": 6.919, "c": 3.179}, "sites": [["Nb", "4g", 0.1727, 0.6727, 0], ["Ni", "4h", 0.3755, 0.8755, 0.5], ["Au", "2b", 0, 0, 0.5]]}}, "values": {"formation_energy_eV_per_atom": -0.187, "energy_above_hull_meV_per_atom": 52, "cohesive_energy_eV_per_atom": 5.31, "band_gap_eV": 0.0, "states_at_fermi_level_per_eV_per_atom": 0.78, "unenhanced_sommerfeld_coefficient_mJ_per_K2_per_mol_of_atoms": 1.85, "density_g_per_cm3": 11.23, "volume_Å3_per_atom": 14.79, "magnetic_order": "none", "formation_energy_with_spin_orbit_eV_per_atom": -0.205, "band_gap_with_spin_orbit_eV": 0.0, "states_at_fermi_level_with_spin_orbit_per_eV_per_atom": 0.79, "dimensions_of_bonding": 3, "is_polar": false, "nearest_neighbours_Å": {"Ni–Ni": 2.4, "Nb–Ni": 2.52, "Ni–Au": 2.67}, "neighbours": {"Nb": "6 Ni (2 at 2.52 and 4 at 2.61 Å), 4 Au at 2.98 Å and 3 Nb (2 at 3.24 and 1 at 3.30 Å)", "Ni": "1 Ni at 2.40 Å, 6 Nb (2 at 2.52 and 4 at 2.61 Å) and 2 Au at 2.67 Å", "Au": "4 Ni at 2.67 Å, 8 Nb at 2.98 Å and 2 Au at 3.24 Å"}, "lowest_mixture_of_other_formulas": [{"formula": "NbNi3", "space_group": "Pmmn", "share_of_atoms": 0.533, "formation_energy_eV_per_atom": -0.281, "structure_is_from": "the Materials Project"}, {"formula": "Nb3Au2", "space_group": "I4/mmm", "share_of_atoms": 0.417, "formation_energy_eV_per_atom": -0.193, "structure_is_from": "the Materials Project"}, {"formula": "NbAu2", "space_group": "P6/mmm", "share_of_atoms": 0.05, "formation_energy_eV_per_atom": -0.168, "structure_is_from": "the Materials Project"}], "energy_above_that_mixture_meV_per_atom": 52}, "notes_on_the_results": {"notes": ["No lower state came from starting with parallel or opposed spins."]}, "run_times": {"relaxation_and_ground_state": ["The learned potential PET-OMat, first guess at the structure, which DFT may not use (10 atoms): 7 s on 4 vCPUs (Intel Xeon).", "Our DFT code, r²SCAN single point, 10 runs: from 16 s (10 atoms, 216 k-points, light settings) to 46 s (20 atoms, 108 k-points, spin-polarised, light settings) on 4 vCPUs, summing to 4.8 min.", "Our DFT code, r²SCAN single point (20 atoms, 108 k-points, spin-polarised, light settings): 16 s on 16 vCPUs (AMD EPYC).", "Our DFT code, r²SCAN relaxation (10 atoms, 252 k-points, 5 steps): 24 s on 4 vCPUs (Intel Xeon).", "Our DFT code, r²SCAN single point with band energies (10 atoms, 300 k-points, bands at 168 k-points): 8 s on 16 vCPUs (AMD EPYC).", "Our DFT code, r²SCAN single point with density of states (10 atoms, 108 k-points, 864-point k-mesh for the density of states): 26 s on 4 vCPUs (Intel Xeon).", "Our DFT code, r²SCAN+SOC single point with density of states (10 atoms, 108 k-points, 864-point k-mesh for the density of states): 15 s on 16 vCPUs (AMD EPYC).", "Together these used 33 vCPU-minutes."]}}